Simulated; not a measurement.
{"formula": "Cu2CdGeSe2S2", "space_group": "Fmm2", "property": "point defect", "of": {"defect": "Sb on Ge's site"}, "method": {"name": "r²SCAN supercell at one k-point, searched from several starting structures in PBEsol, corrected for its size, and set against HSE06's band edges", "program": "VASP 6.6.1, with our DFT code for the band edges and the permittivity, and pydefect 0.10.1 for the correction"}, "notes": ["The remaining notes are on the crystal's structure and ground state.", "r²SCAN puts Cu's and Ag's filled d levels too high, so such a compound's gap is typically 0.6 to 1.1 eV too narrow, and can close."], "caution": "Some of these results are doubtful; see the notes after them.", "values": {"host_band_gap_eV": 1.22, "stable_charges": [1, 0, -1], "transition_levels": [{"charges": "+1/0", "above_valence_band_eV": 0.82, "below_conduction_band_eV": 0.4}, {"charges": "0/-1", "above_valence_band_eV": 1.17, "below_conduction_band_eV": 0.05}], "formation_energy_with_fermi_level_at_valence_band_top_eV": {"+1": 0.58, "0": 1.4, "-1": 2.58}, "formation_energy_with_fermi_level_in_mid_gap_eV": 1.19, "growth_for_these_energies": {"favours_the_defect": "most", "chemical_potentials_from_elements_at_0_K_eV": {"Sb": -0.03, "Ge": 0.0}, "in_equilibrium_with": ["the phases into which the crystal would decompose, in its place", "elemental Ge", "solid GeSe₂ from the Materials Project", "solid GeSbSe (structure by analogy)"]}, "unpaired_electrons": {"+1": 0, "0": 1, "-1": 0}, "capture_of_a_carrier": {"charge_before": 0, "captures": "hole", "zero_phonon_line_eV": 0.82, "relaxation_energy_eV": 0.23, "mean_phonon_energy_meV": 25, "huang_rhys_factor": 9.3, "classical_barrier_to_nonradiative_capture_eV": 0.38, "emission_peak_if_radiative_eV": 0.59, "emission_width_at_300_K_eV": 0.27}}, "structure": {"cell": {"a": 7.944, "b": 7.976, "c": 10.792}, "sites": [["Cu", "8b", 0.25, 0.25, 0], ["Cd", "4a", 0, 0, 0.228], ["Ge", "4a", 0, 0, 0.7329], ["Se", "8c", 0, 0.2324, 0.8714], ["S", "8d", 0.2248, 0, 0.6024]], "relaxed_in": "r²SCAN", "starting_structure": "a calculated one from the Open Quantum Materials Database"}, "ground_state": {"method": "r²SCAN", "program": "our DFT code", "energy_above_hull_meV_per_atom": 16, "magnetic_order": "none"}, "notes_on_the_results": {"notes": ["Charges from +1 to −1 were calculated, in a supercell of 48 atoms whose images lie 10.4 Å apart. There, at one mean-value k-point, away from Γ, VASP relaxed eleven defect structures with PBEsol, and then, with r²SCAN, the best at each charge that the defect held. A relaxation stops, often at its first step in the second functional, once it is predicted to gain under 4 meV more in the first or 8 meV in the second, and that gain is counted. One that runs out of steps may have up to 50 meV left. The size correction (after Kumagai and Oba) uses a static permittivity of 11.3 to 11.8 by axis, from our DFT code's perturbation theory with r²SCAN. That functional gives this crystal a direct gap of only 0.48 eV, so the permittivity is a rough one, from a coarse k-mesh that avoids the points of high symmetry.", "Aligned by the mean electrostatic potential, HSE06's valence-band top lies 0.59 eV below r²SCAN's, and its conduction-band bottom 0.14 eV above r²SCAN's, whose gap is 0.49 eV with the supercell's settings. Unless it is said below, a deep level stays put while those edges move, so its depth changes by that edge's shift.", "At a charge of +1, it has 2 S at 2.46 Å and 2 Se at 2.56 Å, where Ge had 2 S at 2.27 Å and 2 Se at 2.38 Å. At a charge of 0, with one unpaired electron and 67% of the atoms' spin on two S, two Se and one Sb, it has 2 S at 2.55 to 2.58 Å and 2 Se at 2.64 Å, where Ge had 2 S at 2.27 Å and 2 Se at 2.38 Å. At a charge of −1, it has 2 S at 2.62 to 2.68 Å and 2 Se at 2.66 Å, where Ge had 2 S at 2.27 Å and 2 Se at 2.38 Å, and lies 0.3 Å off the site.", "These energies put the crystal 16 meV per atom above its competing phases of other formulas, which is within the functional's error, so it is taken as level with them, which narrows the chemical potentials' range or fixes them.", "At a charge of 0 the defect can capture a hole from the valence-band top, which frees 0.82 eV. The atoms then move, by 2.9 amu^½ Å in mass-weighted distance, and give 0.23 eV to phonons, so the emission peaks at 0.59 eV. By the forces that set off that motion, the phonons' mean energy is 25 meV, and so the Huang–Rhys factor is 9.3. That makes the band 0.18 eV wide at half its height in the cold, and 0.27 eV at 300 K. The two states' parabolas cross 0.38 eV up, which is the classical barrier to capture without light. Any error in HSE06's gap passes into these energies. Stiff modes rule the phonons' mean energy, so the Huang–Rhys factor is a lower bound. In our tests in GaN, this method's emission peaks were 0.15 to 0.9 eV too low.", "Not every starting structure settled in the search for a distortion that traps an electron at a charge of +1, so a lower state at a charge of 0 may have been missed.", "The level (0/−1) lies inside r²SCAN's own conduction band, and would leave the gap if it moved with that edge to HSE06's. The level (0/−1) lies so near the conduction-band bottom that the charge −1 may not be stable. Only the nearest neighbours are listed, so longer bonds may be left out."], "on_the_method": {"known_error": "Twenty donors' levels were 0.15 eV from measured ones on average, but the seven deeper than 0.1 eV were 0.4 off and the worst 1.4; formation energies were 0.5 eV off for Schottky and Frenkel pairs, nearly all in halides, and a like calculation of neutral oxygen vacancies was 0.8 eV off."}}, "run_times": {"this_property": ["Our DFT code, r²SCAN single point (8 atoms, 4×4×4 k-mesh): 10 s on 4 vCPUs (Intel Xeon).", "Our DFT code, HSE06 single point with band energies (8 atoms, 5×5×5 k-mesh, bands at 2 k-points): 1.7 min on 16 vCPUs (Intel Xeon).", "Our DFT code, r²SCAN single point with band energies (8 atoms, 5×5×5 k-mesh, bands at 4 k-points): 13 s on 4 vCPUs (Intel Xeon).", "Our DFT code, r²SCAN DFPT permittivity and Born charges with their ground state (8 atoms, 4×4×4 k-mesh): 14 min on 4 vCPUs (Intel Xeon).", "Our DFT code, r²SCAN DFPT Γ-point phonons with their ground state (8 atoms, 4×4×4 k-mesh): 67 s on 16 vCPUs (Intel Xeon).", "pydefect, finite-size charge corrections, 12 runs: 2 to 3 s each on 4 vCPUs, summing to 25 s.", "Its runs, timed or not, include those on the perfect crystal, and any on an element, but not those behind its hull of competing phases."]}}